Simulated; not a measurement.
{"material": "amorphous In₄₆Zn₃₇Sn₁₇ oxide", "family": "amorphous oxide semiconductors", "design": {"base": "In", "second": "Zn", "second_percent": 37, "third": "Sn", "third_percent": 17, "fourth": null, "fourth_percent": 0}, "nominal_atomic_percent": {"In": 19.17, "O": 58.33, "Sn": 7.08, "Zn": 15.42}, "method": "One cell of this glass, which learned potentials quenched from the melt and DFT then relaxed. One cell's values scatter about the glass's. Springs kept the hot anions from pairing. So fast a quench leaves more disorder than a real glass has, and the composition may really crystallise or unmix. VASP then calculated the cells in r²SCAN+rVV10 at one k-point, without spin. A cell counts as relaxed if no force is over 0.15 eV/Å. A learned potential proposes how the ions follow a strain or a field, and directions in which it slides are pinned. That can leave one cell's modulus a fifth too high. The moduli are Voigt's averages, an upper bound. Neighbours are counted within 1.32 times the cation's usual distance to its three nearest anions, and their means are over the cations. The mean bond length averages each kind of bond's median. The formation energy is from the elements' crystals and molecules, whose runs had their own cutoff and k-meshes, with no correction. The electrons' responses are plain r²SCAN's. The spectrum is of independent electrons on a finer mesh, with the empty bands raised by HSE06's shift. Tauc's line is fitted where α is 30,000 to 200,000 per cm, and no gap is given where it ends well below the cells' lowest transitions. The index is at 633 nm, from ε∞ in a finite field, with that spectrum's dispersion.", "check_against_measurements": {"summary": "Against measurements on dense films and bulk glasses of oxides and oxynitrides, this method's mean error, and its root-mean-square error in a change, were: density 1% low and 5% (45 cases); Young's modulus 18% low and 21% (29 cases); index 1% high and 3% (34 cases); dielectric constant κ 3% low and 37% (76 cases); Tauc gap 13% low and 23% (31 cases, and 1 with no value). Over amorphous materials of all sorts, they were 1% high and 2% for 50 bond lengths, and 1% high and 13% for 53 coordination numbers. No formation energy or thermal conductivity was compared.", "properties": {"density": {"bar": "met", "least_change_taken_as_resolved": "12%"}, "Young's modulus": {"bar": "missed, with an error in a change of 21% (23% among films), against a bar of 11% and 64% for predicting no change", "least_change_taken_as_resolved": "26%"}, "refractive index": {"bar": "missed, with an error in a change of 4.1% among films, against a bar of 3.5% and 19% for predicting no change", "least_change_taken_as_resolved": "7%"}, "dielectric constant κ": {"bar": "missed, with an error in a change of 37% (45% among films), against a bar of 15% and 90% for predicting no change", "least_change_taken_as_resolved": "57%"}, "mean bond length": {"bar": "missed, with an error in a change of 2.7% among films, against a bar of 2% and 22% for predicting no change", "least_change_taken_as_resolved": "4%"}, "mean coordination number": {"bar": "missed, with an error in a change of 13% (15% among films), against a bar of 10% and 69% for predicting no change", "least_change_taken_as_resolved": "17%"}}}, "atoms_in_the_cell": {"In": 18, "O": 56, "Sn": 7, "Zn": 15}, "density_g_per_cm3": 6.351, "youngs_modulus_gpa": 104.855, "mean_coordination": 5.075, "mean_bond_length_angstrom": 2.085, "formation_energy_ev_per_atom": -1.701, "bulk_modulus_gpa": 115.289, "shear_modulus_gpa": 38.881, "failures": [], "structure_from_the_learned_potential": {"cubic_cell_side_angstrom": 10.789, "positions_angstrom": {"In": [[10.001, 0.438, 0.578], [8.855, 4.603, 2.57], [1.753, 7.435, 9.763], [8.776, 7.26, 4.638], [9.463, 5.526, 9.207], [0.47, 2.322, 3.477], [8.202, 1.626, 3.929], [2.028, 9.859, 1.653], [1.998, 4.275, 8.358], [3.803, 3.851, 2.92], [10.069, 2.331, 8.813], [3.647, 9.77, 6.935], [8.604, 4.315, 5.903], [7.46, 0.78, 7.093], [5.597, 9.606, 9.592], [6.869, 6.494, 10.69], [4.385, 1.92, 8.171], [7.307, 3.029, 0.233]], "O": [[8.437, 4.99, 0.332], [9.876, 6.563, 2.867], [2.628, 3.75, 1.133], [7.302, 2.562, 5.691], [7.639, 2.953, 2.318], [3.36, 0.502, 0.989], [1.914, 9.311, 10.43], [0.325, 4.114, 9.6], [0.136, 4.12, 2.306], [4.821, 5.366, 1.506], [9.561, 3.319, 4.33], [4.156, 9.228, 5.014], [8.888, 1.92, 10.423], [7.656, 5.457, 4.17], [7.958, 7.784, 1.165], [0.125, 9.17, 2.239], [8.841, 3.934, 8.008], [5.255, 7.253, 3.619], [4.852, 4.159, 4.721], [8.14, 8.886, 3.649], [10.084, 8.887, 6.831], [2.982, 8.185, 2.401], [1.301, 7.782, 4.875], [2.273, 8.147, 7.708], [5.694, 9.923, 2.589], [4.805, 1.957, 3.218], [5.037, 8.338, 7.945], [3.168, 5.788, 9.427], [0.03, 6.969, 8.664], [1.556, 5.465, 6.751], [3.115, 3.22, 6.976], [6.424, 0.057, 0.258], [6.426, 2.109, 8.433], [2.255, 2.834, 4.35], [6.839, 7.732, 5.654], [9.509, 1.017, 7.374], [9.767, 9.303, 10.477], [0.594, 6.559, 0.54], [2.614, 5.598, 3.696], [5.302, 2.633, 0.545], [8.634, 0.293, 2.206], [4.049, 6.43, 5.917], [3.22, 2.956, 9.581], [8.014, 7.078, 8.981], [10.288, 0.675, 4.564], [6.768, 5.321, 6.783], [9.774, 6.143, 5.997], [3.942, 10.761, 8.837], [0.854, 1.065, 1.805], [4.491, 1.0, 6.25], [0.775, 1.201, 9.845], [7.343, 9.762, 8.244], [5.32, 7.873, 0.003], [1.81, 0.213, 6.943], [6.03, 4.714, 9.764], [7.009, 0.1, 5.11]], "Sn": [[3.208, 7.538, 4.309], [6.158, 9.208, 4.387], [5.173, 0.874, 1.618], [9.939, 7.825, 1.161], [5.859, 5.871, 5.077], [4.248, 4.328, 10.693], [0.596, 7.279, 6.704]], "Zn": [[2.62, 1.644, 5.819], [9.737, 10.002, 3.503], [0.875, 4.576, 0.639], [6.89, 7.793, 7.563], [2.876, 4.621, 5.526], [1.903, 10.652, 9.031], [7.394, 9.619, 1.551], [4.608, 7.361, 1.7], [6.731, 3.956, 8.065], [2.14, 1.923, 0.378], [9.185, 8.899, 8.644], [5.468, 2.214, 5.028], [0.823, 5.868, 3.239], [10.73, 10.68, 6.354], [3.839, 6.839, 7.798]]}}, "structure_relaxed_by_dft": {"cubic_cell_side_angstrom": 10.768, "positions_angstrom": {"In": [[9.981, 0.437, 0.571], [8.838, 4.616, 2.561], [1.748, 7.424, 9.752], [8.781, 7.274, 4.654], [9.435, 5.516, 9.192], [0.471, 2.331, 3.467], [8.174, 1.637, 3.908], [2.021, 9.857, 1.663], [1.987, 4.252, 8.337], [3.819, 3.839, 2.916], [10.044, 2.32, 8.78], [3.642, 9.73, 6.935], [8.586, 4.312, 5.89], [7.429, 0.777, 7.08], [5.596, 9.586, 9.573], [6.83, 6.461, 10.696], [4.369, 1.907, 8.172], [7.286, 3.007, 0.224]], "O": [[8.414, 4.974, 0.33], [9.86, 6.564, 2.875], [2.627, 3.757, 1.143], [7.296, 2.572, 5.695], [7.61, 2.968, 2.313], [3.352, 0.516, 1.003], [1.94, 9.289, 10.425], [0.314, 4.095, 9.571], [0.135, 4.117, 2.301], [4.863, 5.368, 1.49], [9.546, 3.32, 4.321], [4.137, 9.215, 5.004], [8.877, 1.925, 10.401], [7.654, 5.466, 4.168], [7.939, 7.761, 1.157], [0.12, 9.162, 2.231], [8.818, 3.922, 7.989], [5.248, 7.247, 3.605], [4.863, 4.152, 4.719], [8.124, 8.876, 3.631], [10.043, 8.85, 6.786], [2.952, 8.169, 2.402], [1.281, 7.725, 4.85], [2.261, 8.128, 7.684], [5.674, 9.896, 2.575], [4.843, 1.963, 3.212], [5.021, 8.304, 7.937], [3.152, 5.77, 9.416], [0.034, 6.947, 8.65], [1.56, 5.446, 6.736], [3.113, 3.203, 6.954], [6.432, 0.068, 0.25], [6.409, 2.105, 8.435], [2.277, 2.808, 4.32], [6.833, 7.736, 5.643], [9.479, 0.989, 7.364], [9.756, 9.283, 10.448], [0.583, 6.535, 0.538], [2.635, 5.582, 3.672], [5.282, 2.626, 0.53], [8.612, 0.314, 2.198], [4.043, 6.419, 5.902], [3.194, 2.945, 9.566], [7.993, 7.066, 8.99], [10.283, 0.689, 4.555], [6.749, 5.353, 6.784], [9.754, 6.12, 6.003], [3.933, 10.73, 8.832], [0.849, 1.075, 1.798], [4.505, 0.975, 6.259], [0.762, 1.194, 9.815], [7.315, 9.742, 8.22], [5.31, 7.873, 0.007], [1.811, 0.2, 6.916], [6.0, 4.71, 9.724], [6.988, 0.12, 5.085]], "Sn": [[3.199, 7.52, 4.301], [6.144, 9.2, 4.376], [5.172, 0.868, 1.612], [9.92, 7.808, 1.16], [5.856, 5.874, 5.056], [4.234, 4.32, 10.672], [0.59, 7.254, 6.695]], "Zn": [[2.629, 1.623, 5.795], [9.718, 9.993, 3.503], [0.862, 4.55, 0.628], [6.857, 7.705, 7.556], [2.883, 4.6, 5.51], [1.897, 10.623, 9.017], [7.388, 9.594, 1.554], [4.579, 7.365, 1.69], [6.704, 3.951, 8.032], [2.129, 1.927, 0.374], [9.136, 8.888, 8.618], [5.459, 2.212, 5.043], [0.837, 5.867, 3.221], [10.706, 10.648, 6.331], [3.83, 6.801, 7.787]]}}, "run_times": ["melt and quench on the learned potential PET-MAD-S 1.6 (with VASP's single points, to correct its pressure), 6 runs (96 to 103 atoms): 2,375 to 4,301 s each on 16 vCPUs (AMD EPYC, Intel Xeon).", "r²SCAN+rVV10 relaxation in VASP, 6 runs (96 to 103 atoms): 1,882 to 2,435 s each on 16 vCPUs (AMD EPYC, Intel Xeon).", "r²SCAN response to a field in VASP, 4 runs (96 to 103 atoms): 1,783 to 3,111 s each on 16 vCPUs (AMD EPYC, Intel Xeon).", "r²SCAN+rVV10 force constants in VASP, 4 runs (96 to 103 atoms): 1,273 to 2,425 s each on 16 vCPUs (AMD EPYC, Intel Xeon).", "r²SCAN+rVV10 elastic constants in VASP, 6 runs (96 to 103 atoms): 1,887 to 3,708 s each on 16 vCPUs (AMD EPYC).", "HSE06 levels in VASP, 4 runs (96 to 103 atoms): 328 to 421 s each on 16 vCPUs (AMD EPYC).", "r²SCAN optical spectrum in VASP, 4 runs (96 to 103 atoms): 1,036 to 2,069 s each on 16 vCPUs (AMD EPYC, Intel Xeon)."]}